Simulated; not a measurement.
{"material": "amorphous C₉₁H₉ at 3.464 g/cm³", "nominal_atomic_percent": {"C": 91.0, "H": 9.0}, "how_its_cells_were_made": "Learned potentials (NEPs) cooled 6 melts of about 110 atoms (starting temperature 4000 K) at 35 to 140 K/ps, at the stated density. Of several coolings of each, the amorphous one of lowest energy was annealed by the learned potential PET-MAD. The amorphous ones were 6 from NEP89. VASP, in r²SCAN+rVV10 without spin, then relaxed each glass's atoms at 0 K. Springs hindered gas molecules from forming while it was hot. The density is an input. So fast a quench leaves far more dangling bonds than a real film has, and the composition may really crystallise or unmix.", "cell": "Number 2 of 6. One cell's values scatter about the glass's.", "atoms_in_the_cell": {"C": 99, "H": 10}, "structure": {"method": "A learned potential's quench, last relaxed in r²SCAN+rVV10 by our DFT code.", "cubic_cell_side_angstrom": 8.315, "positions_angstrom": {"C": [[6.56, 1.79, 6.56], [1.14, 4.32, 1.38], [2.25, 5.03, 3.32], [5.69, 5.65, 2.93], [4.3, 7.53, 7.7], [7.02, 3.67, 3.85], [4.65, 3.76, 2.26], [4.06, 4.99, 6.52], [2.35, 6.33, 0.14], [4.93, 1.26, 4.21], [0.12, 5.24, 2.09], [2.28, 6.48, 5.53], [3.25, 5.75, 1.26], [2.11, 7.67, 6.53], [5.17, 3.98, 6.87], [8.13, 5.7, 5.85], [6.56, 6.41, 3.8], [1.28, 2.81, 3.3], [2.73, 0.92, 3.1], [0.52, 0.02, 8.2], [5.01, 0.18, 1.84], [7.47, 0.59, 0.38], [6.01, 6.94, 5.03], [1.68, 1.89, 1.19], [2.51, 4.55, 1.93], [2.58, 0.65, 5.85], [3.32, 6.67, 2.52], [1.24, 1.26, 0.01], [0.41, 7.31, 4.31], [3.03, 2.41, 0.95], [0.85, 2.95, 1.84], [5.12, 8.13, 0.54], [6.31, 4.01, 5.07], [0.98, 6.88, 0.63], [3.61, 5.45, 3.8], [4.61, 7.27, 5.19], [2.86, 7.54, 7.81], [2.78, 2.45, 3.37], [1.71, 0.76, 2.11], [6.72, 6.76, 1.36], [7.32, 2.23, 4.18], [6.69, 4.36, 0.33], [1.94, 5.1, 7.42], [3.31, 3.23, 2.14], [2.68, 0.18, 4.41], [1.34, 5.39, 6.01], [6.39, 4.77, 7.19], [7.71, 2.19, 5.65], [6.53, 7.79, 0.3], [0.08, 5.88, 8.27], [0.89, 4.58, 8.21], [0.36, 0.71, 2.65], [5.29, 4.09, 0.91], [1.22, 4.03, 5.38], [0.81, 6.62, 2.14], [3.36, 2.92, 4.72], [6.77, 8.25, 5.15], [5.53, 6.12, 1.7], [7.3, 4.5, 6.09], [7.76, 2.62, 1.57], [7.45, 5.51, 0.98], [1.2, 2.1, 7.34], [1.16, 4.15, 3.93], [6.98, 7.41, 2.69], [6.19, 0.29, 6.42], [8.19, 4.75, 3.53], [4.7, 4.72, 3.2], [0.06, 7.65, 2.94], [1.87, 7.2, 4.3], [3.9, 1.1, 6.33], [6.36, 0.47, 2.56], [1.99, 6.46, 3.03], [4.15, 8.25, 4.17], [6.79, 1.85, 8.01], [4.64, 6.07, 7.56], [4.66, 3.47, 8.12], [8.29, 3.47, 6.14], [4.45, 2.09, 5.33], [3.9, 8.11, 2.7], [0.37, 1.73, 3.78], [2.33, 3.16, 5.75], [7.49, 3.05, 0.17], [6.36, 1.0, 4.01], [8.3, 8.25, 5.39], [5.94, 6.16, 6.9], [4.74, 8.23, 6.44], [3.38, 3.2, 8.08], [0.38, 3.33, 7.59], [1.65, 1.76, 6.02], [0.6, 7.79, 6.77], [4.65, 5.52, 0.71], [2.89, 4.02, 6.96], [8.03, 6.64, 6.99], [3.7, 6.0, 5.26], [7.95, 5.99, 4.4], [0.5, 1.33, 5.21], [6.72, 7.32, 7.26], [5.56, 2.9, 5.93], [7.53, 1.14, 1.77]], "H": [[7.07, 3.18, 2.13], [4.72, 1.82, 3.31], [1.96, 8.21, 1.55], [3.87, 3.83, 4.54], [6.31, 3.71, 3.07], [2.63, 0.11, 0.08], [3.7, 1.56, 0.92], [3.79, 1.54, 7.3], [5.81, 1.81, 0.17], [5.56, 4.76, 4.92]]}}, "density": {"method": "It's an input.", "g_per_cm3": 3.46}, "pressure": {"method": "The static pressure at that density, in r²SCAN+rVV10 by our DFT code.", "known_error": "It was within 1.5 GPa of VASP's in 19 films. It depends on the quench, and isn't a prediction of a deposited film's stress.", "caution": "Some of these results are doubtful; see the notes after them.", "gpa": 43.6, "notes_on_the_results": {"caution": ["At this density the quenched network is strongly compressed, so the values below aren't those of a film that is free of stress."]}}, "thermal_conductivity": {"method": "Calculated by the harmonic theory of Allen and Feldman, in r²SCAN+rVV10 without spin, by our plane-wave PAW DFT code. That relaxed the cell's atoms again at its volume, to 0.003 eV/Å, and found its force constants by perturbation theory, at 500 eV and the k-point (¼, ¼, ¼). They were interpolated to 4×4×4 wavevectors, with the long-ranged forces of the Born charges. A mode's diffusivity sums its couplings to the others by the heat flux, and we gave that sum's delta function a Gaussian's standard deviation of 3.3 meV, which is four spacings of the lower half of the modes. The modes have Bose–Einstein statistics, and the structure is frozen at every temperature. Anharmonicity, the long free paths of sound waves, any electrons' heat and a film's interfaces are left out.", "known_error": "It failed its check, and can read far too low. For 17 films of silicon nitride, silicon and carbon at room temperature, it gave a median 0.7 of the measured value, and 0.4 to 1.0 for eight in ten. It told them apart no better than one constant does. Hydrogenated silicon came out at a third of the measured value, and a bulk diamond-like carbon at under a tenth. Three carbon films read 0.8 to 1.5 at room temperature, and 0.4 to 0.9 at 100 K.", "cautions": ["Some of these results are doubtful; see the notes after them."], "at_300_k_w_per_m_k": 2.52, "along_x_y_and_z_at_300_k_w_per_m_k": [2.58, 2.34, 2.65], "by_temperature_w_per_m_k": {"100 K": 0.452, "150 K": 0.952, "200 K": 1.5, "250 K": 2.04, "300 K": 2.52, "400 K": 3.29, "500 K": 3.82, "600 K": 4.18}, "notes_on_the_results": {"cautions": ["In this cell, halving or doubling the Gaussian changes the value at 300 K by 21%.", "In this cell, halving or doubling the Gaussian changes the value at 100 K by 61%."]}}, "dielectric_response": {"method": "Perturbation theory in r²SCAN+rVV10 by our DFT code, on a shifted 2×2×2 mesh, with the ions' part from the harmonic modes at Γ. One soft mode can dominate that part in a cell.", "known_error": "These weren't checked against measurements, and defect levels in a quenched cell's gap can inflate them. In 16 cells the electronic constant was a median 7% above that of a method in VASP, and the static one 11%.", "electronic_dielectric_constant": 6.38, "static_dielectric_constant": 6.52, "mean_born_charges_e": {"C": -0.01, "H": 0.07}}, "run_times": ["r²SCAN+rVV10 relaxation, perturbation theory with a field and Allen–Feldman sums in our DFT code (109 atoms): 381 s on 16 vCPUs (AMD EPYC)."]}